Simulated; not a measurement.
{"series": "The ions of TiCpX, in the gas", "what_changes": "the ligand X", "about": "These values are gathered from the members' own records, and the series may have further members that aren't given here. A pair of members is compared in the methods that have both. The methods disagree on it if two put it in opposite orders, each by more than any stated margin, and it's otherwise too close to tell if one is within that margin. Signs are counted likewise. A percentage is null where the mean size is within the margin. Agreement between methods doesn't show that they're right.", "quantities": [{"quantity": "the vertical ionisation energy, in eV", "methods_and_checks": ["Single points in PySCF, in a triple-zeta basis with diffuse functions (quadruple zeta for CCSD(T)), on ωB97X-D3(BJ) structures, with a shared spin–orbit shift and, unless the value is vertical, zero-point energy. A member may never have been made. The check that follows covers only the members that are marked as within it. On 24 measured vertical ionisation energies of transition metals' compounds (d⁰ and d¹⁰ halides and oxides, metallocenes and two carbonyls), ωB97M-V is off by a mean of 0.22 eV (2.3%), which passes the limit of 5% that was set beforehand, as do its trends."], "members": [{"member": "TiCp2 (X = Cp)", "ωB97M-V": 5.93, "PBE0-D3(BJ)": 5.88, "r²SCAN-D4": 5.9, "B2GP-PLYP-D3(BJ)": 5.78}, {"member": "TiCpH (X = H)", "ωB97M-V": 6.68, "PBE0-D3(BJ)": 6.63, "r²SCAN-D4": 6.59, "B2GP-PLYP-D3(BJ)": 6.63, "CCSD(T)": 6.7}, {"member": "TiCpMe (X = Me)", "ωB97M-V": 6.32, "PBE0-D3(BJ)": 6.27, "r²SCAN-D4": 6.23, "B2GP-PLYP-D3(BJ)": 6.29, "CCSD(T)": 6.39}, {"member": "TiCpF (X = F)", "ωB97M-V": 6.55, "PBE0-D3(BJ)": 6.56, "r²SCAN-D4": 6.55, "B2GP-PLYP-D3(BJ)": 6.54, "CCSD(T)": 6.61}, {"member": "TiCpCl (X = Cl)", "ωB97M-V": 6.89, "PBE0-D3(BJ)": 6.84, "r²SCAN-D4": 6.81, "B2GP-PLYP-D3(BJ)": 6.8, "CCSD(T)": 6.89}, {"member": "TiCpBr (X = Br)", "ωB97M-V": 6.94, "PBE0-D3(BJ)": 6.86, "r²SCAN-D4": 6.82, "B2GP-PLYP-D3(BJ)": 6.81, "CCSD(T)": 6.9}, {"member": "TiCp(NH2) (X = NH2, amido)", "ωB97M-V": 6.09, "PBE0-D3(BJ)": 6.07, "r²SCAN-D4": 6.09, "B2GP-PLYP-D3(BJ)": 6.05, "CCSD(T)": 6.14}, {"member": "TiCp(NMe2) (X = NMe2, dimethylamido)", "ωB97M-V": 5.86, "PBE0-D3(BJ)": 5.83, "r²SCAN-D4": 5.84, "B2GP-PLYP-D3(BJ)": 5.74, "CCSD(T)": 5.84}, {"member": "TiCp(OH) (X = OH, hydroxo)", "ωB97M-V": 6.18, "PBE0-D3(BJ)": 6.18, "r²SCAN-D4": 6.21, "B2GP-PLYP-D3(BJ)": 6.15, "CCSD(T)": 6.24}, {"member": "TiCp(OMe) (X = OMe, methoxo)", "ωB97M-V": 6.06, "PBE0-D3(BJ)": 6.05, "r²SCAN-D4": 6.07, "B2GP-PLYP-D3(BJ)": 6.0, "CCSD(T)": 6.09}], "agreement": {"margin": 0.05, "all methods": {"on_each_member's_sign": {"agree": 10, "disagree": 0}, "on_each_pair's_order": {"agree": 40, "disagree": 0, "too_close_to_tell": 5}}, "PBE0-D3(BJ) against ωB97M-V": {"on_each_member's_sign": {"agree": 10, "disagree": 0}, "on_each_pair's_order": {"agree": 42, "disagree": 0, "too_close_to_tell": 3}, "mean_difference": -0.033, "mean_absolute_difference_as_percent_of_the_mean_size": 0.6, "mean_absolute_difference_in_changes_between_members_as_percent_of_their_mean_size": 7.0}, "r²SCAN-D4 against ωB97M-V": {"on_each_member's_sign": {"agree": 10, "disagree": 0}, "on_each_pair's_order": {"agree": 41, "disagree": 0, "too_close_to_tell": 4}, "mean_difference": -0.039, "mean_absolute_difference_as_percent_of_the_mean_size": 0.7, "mean_absolute_difference_in_changes_between_members_as_percent_of_their_mean_size": 13.1}, "B2GP-PLYP-D3(BJ) against ωB97M-V": {"on_each_member's_sign": {"agree": 10, "disagree": 0}, "on_each_pair's_order": {"agree": 42, "disagree": 0, "too_close_to_tell": 3}, "mean_difference": -0.071, "mean_absolute_difference_as_percent_of_the_mean_size": 1.1, "mean_absolute_difference_in_changes_between_members_as_percent_of_their_mean_size": 12.2}, "CCSD(T) against ωB97M-V": {"on_each_member's_sign": {"agree": 9, "disagree": 0}, "on_each_pair's_order": {"agree": 34, "disagree": 0, "too_close_to_tell": 2}, "mean_difference": 0.0256, "mean_absolute_difference_as_percent_of_the_mean_size": 0.6, "mean_absolute_difference_in_changes_between_members_as_percent_of_their_mean_size": 9.9}}}, {"quantity": "the adiabatic ionisation energy, in eV", "methods_and_checks": ["Single points in PySCF, in a triple-zeta basis with diffuse functions (quadruple zeta for CCSD(T)), on ωB97X-D3(BJ) structures, with a shared spin–orbit shift and, unless the value is vertical, zero-point energy. A member may never have been made. Each ion has the lowest form that any start reached. Other isomers weren't searched for, and may lie lower. The check that follows covers only the members that are marked as within it. On 23 measured adiabatic ionisation energies of transition metals' compounds (small oxides, carbonyls, Cp compounds and three monofluorides), ωB97M-V is off by a mean of 0.22 eV (2.9%), which passes the limit of 5% that was set beforehand, as do its trends."], "members": [{"member": "TiCp2 (X = Cp)", "ωB97M-V": 5.84, "PBE0-D3(BJ)": 5.75, "r²SCAN-D4": 5.73, "B2GP-PLYP-D3(BJ)": 5.68}, {"member": "TiCpH (X = H)", "ωB97M-V": 6.61, "PBE0-D3(BJ)": 6.57, "r²SCAN-D4": 6.54, "B2GP-PLYP-D3(BJ)": 6.59, "CCSD(T)": 6.63}, {"member": "TiCpMe (X = Me)", "ωB97M-V": 6.21, "PBE0-D3(BJ)": 6.15, "r²SCAN-D4": 6.11, "B2GP-PLYP-D3(BJ)": 6.2, "CCSD(T)": 6.27}, {"member": "TiCpF (X = F)", "ωB97M-V": 6.42, "PBE0-D3(BJ)": 6.41, "r²SCAN-D4": 6.42, "B2GP-PLYP-D3(BJ)": 6.42, "CCSD(T)": 6.46}, {"member": "TiCpCl (X = Cl)", "ωB97M-V": 6.8, "PBE0-D3(BJ)": 6.74, "r²SCAN-D4": 6.73, "B2GP-PLYP-D3(BJ)": 6.72, "CCSD(T)": 6.77}, {"member": "TiCpBr (X = Br)", "ωB97M-V": 6.86, "PBE0-D3(BJ)": 6.78, "r²SCAN-D4": 6.75, "B2GP-PLYP-D3(BJ)": 6.75, "CCSD(T)": 6.81}, {"member": "TiCp(NH2) (X = NH2, amido)", "ωB97M-V": 6.0, "PBE0-D3(BJ)": 5.98, "r²SCAN-D4": 6.0, "B2GP-PLYP-D3(BJ)": 5.98, "CCSD(T)": 6.04}, {"member": "TiCp(NMe2) (X = NMe2, dimethylamido)", "ωB97M-V": 5.62, "PBE0-D3(BJ)": 5.57, "r²SCAN-D4": 5.57, "B2GP-PLYP-D3(BJ)": 5.5, "CCSD(T)": 5.56}, {"member": "TiCp(OH) (X = OH, hydroxo)", "ωB97M-V": 6.08, "PBE0-D3(BJ)": 6.06, "r²SCAN-D4": 6.1, "B2GP-PLYP-D3(BJ)": 6.06, "CCSD(T)": 6.11}, {"member": "TiCp(OMe) (X = OMe, methoxo)", "ωB97M-V": 5.95, "PBE0-D3(BJ)": 5.94, "r²SCAN-D4": 5.97, "B2GP-PLYP-D3(BJ)": 5.9, "CCSD(T)": 5.96}], "agreement": {"margin": 0.05, "all methods": {"on_each_member's_sign": {"agree": 10, "disagree": 0}, "on_each_pair's_order": {"agree": 42, "disagree": 0, "too_close_to_tell": 3}}, "PBE0-D3(BJ) against ωB97M-V": {"on_each_member's_sign": {"agree": 10, "disagree": 0}, "on_each_pair's_order": {"agree": 43, "disagree": 0, "too_close_to_tell": 2}, "mean_difference": -0.044, "mean_absolute_difference_as_percent_of_the_mean_size": 0.7, "mean_absolute_difference_in_changes_between_members_as_percent_of_their_mean_size": 6.8}, "r²SCAN-D4 against ωB97M-V": {"on_each_member's_sign": {"agree": 10, "disagree": 0}, "on_each_pair's_order": {"agree": 42, "disagree": 0, "too_close_to_tell": 3}, "mean_difference": -0.047, "mean_absolute_difference_as_percent_of_the_mean_size": 0.9, "mean_absolute_difference_in_changes_between_members_as_percent_of_their_mean_size": 12.5}, "B2GP-PLYP-D3(BJ) against ωB97M-V": {"on_each_member's_sign": {"agree": 10, "disagree": 0}, "on_each_pair's_order": {"agree": 43, "disagree": 0, "too_close_to_tell": 2}, "mean_difference": -0.059, "mean_absolute_difference_as_percent_of_the_mean_size": 0.9, "mean_absolute_difference_in_changes_between_members_as_percent_of_their_mean_size": 12.7}, "CCSD(T) against ωB97M-V": {"on_each_member's_sign": {"agree": 9, "disagree": 0}, "on_each_pair's_order": {"agree": 34, "disagree": 0, "too_close_to_tell": 2}, "mean_difference": 0.00667, "mean_absolute_difference_as_percent_of_the_mean_size": 0.6, "mean_absolute_difference_in_changes_between_members_as_percent_of_their_mean_size": 10.0}}}, {"quantity": "the adiabatic electron affinity, in eV", "methods_and_checks": ["Single points in PySCF, in a triple-zeta basis with diffuse functions (quadruple zeta for CCSD(T)), on ωB97X-D3(BJ) structures, with a shared spin–orbit shift and, unless the value is vertical, zero-point energy. A member may never have been made. Each ion has the lowest form that any start reached. Other isomers weren't searched for, and may lie lower. The check that follows covers only the members that are marked as within it. On 36 measured adiabatic electron affinities of transition metals' compounds (mostly oxides and carbonyls, with only two halides), ωB97M-V is off by a mean of 0.20 eV (9.8%), which passes the limit of 12% that was set beforehand, as do its trends."], "members": [{"member": "TiCp2 (X = Cp)", "note": "The lowest form found of TiCp2⁻ doesn't hold its electron in ωB97M-V."}, {"member": "TiCpH (X = H)", "note": "TiCpH⁻ holds its electron so weakly that more diffuse functions might bind it markedly more. The doublet of TiCpH⁻ lies too close to its quartet to be sure of its spin.", "ωB97M-V": 0.18, "PBE0-D3(BJ)": 0.36, "r²SCAN-D4": 0.5, "B2GP-PLYP-D3(BJ)": 0.21, "CCSD(T)": 0.24}, {"member": "TiCpMe (X = Me)", "note": "TiCpMe⁻ holds its electron so weakly that more diffuse functions might bind it markedly more. The doublet of TiCpMe⁻ lies too close to its quartet to be sure of its spin.", "ωB97M-V": 0.14, "PBE0-D3(BJ)": 0.33, "r²SCAN-D4": 0.46, "B2GP-PLYP-D3(BJ)": 0.21, "CCSD(T)": 0.25}, {"member": "TiCpF (X = F)", "note": "The doublet of TiCpF⁻ lies too close to its quartet to be sure of its spin.", "ωB97M-V": 0.28, "PBE0-D3(BJ)": 0.49, "r²SCAN-D4": 0.56, "B2GP-PLYP-D3(BJ)": 0.3, "CCSD(T)": 0.39}, {"member": "TiCpCl (X = Cl)", "note": "The doublet of TiCpCl⁻ lies too close to its quartet to be sure of its spin.", "ωB97M-V": 0.47, "PBE0-D3(BJ)": 0.63, "r²SCAN-D4": 0.73, "B2GP-PLYP-D3(BJ)": 0.53, "CCSD(T)": 0.55}, {"member": "TiCpBr (X = Br)", "note": "The doublet of TiCpBr⁻ lies too close to its quartet to be sure of its spin.", "ωB97M-V": 0.54, "PBE0-D3(BJ)": 0.69, "r²SCAN-D4": 0.79, "B2GP-PLYP-D3(BJ)": 0.58, "CCSD(T)": 0.61}, {"member": "TiCp(NH2) (X = NH2, amido)", "note": "In ωB97M-V the anion lies above the neutral and a free electron, so it's at best metastable. The methods disagree on the spin of TiCp(NH2)⁻: the quartet is lower in PBE0-D3(BJ) and r²SCAN-D4, by up to 0.16 eV. The relaxed TiCp(NH2)⁻ is taken as the doublet in every method. TiCp(NH2)⁻ holds its electron so weakly that more diffuse functions might bind it markedly more. Its own record has more doubts.", "ωB97M-V": 0.0, "PBE0-D3(BJ)": 0.0, "r²SCAN-D4": 0.05, "B2GP-PLYP-D3(BJ)": -0.11, "CCSD(T)": 0.02}, {"member": "TiCp(NMe2) (X = NMe2, dimethylamido)", "note": "The methods disagree on the spin of TiCp(NMe2)⁻: the doublet is lower in ωB97M-V, by up to 0.03 eV. The relaxed TiCp(NMe2)⁻ is taken as the quartet in every method. TiCp(NMe2)⁻ holds its electron so weakly that more diffuse functions might bind it markedly more.", "ωB97M-V": 0.02, "PBE0-D3(BJ)": 0.22, "r²SCAN-D4": 0.28, "B2GP-PLYP-D3(BJ)": 0.09}, {"member": "TiCp(OH) (X = OH, hydroxo)", "note": "The lowest form found of TiCp(OH)⁻ doesn't hold its electron in ωB97M-V."}, {"member": "TiCp(OMe) (X = OMe, methoxo)", "note": "The lowest form found of TiCp(OMe)⁻ doesn't hold its electron in ωB97M-V."}], "agreement": {"margin": 0.05, "all methods": {"on_each_member's_sign": {"agree": 5, "disagree": 0, "too_close_to_tell": 2}, "on_each_pair's_order": {"agree": 18, "disagree": 0, "too_close_to_tell": 3}}, "PBE0-D3(BJ) against ωB97M-V": {"on_each_member's_sign": {"agree": 5, "disagree": 0, "too_close_to_tell": 2}, "on_each_pair's_order": {"agree": 19, "disagree": 0, "too_close_to_tell": 2}, "mean_difference": 0.156, "mean_absolute_difference_as_percent_of_the_mean_size": 66.9, "mean_absolute_difference_in_changes_between_members_as_percent_of_their_mean_size": 28.6}, "r²SCAN-D4 against ωB97M-V": {"on_each_member's_sign": {"agree": 5, "disagree": 0, "too_close_to_tell": 2}, "on_each_pair's_order": {"agree": 19, "disagree": 0, "too_close_to_tell": 2}, "mean_difference": 0.249, "mean_absolute_difference_as_percent_of_the_mean_size": 106.7, "mean_absolute_difference_in_changes_between_members_as_percent_of_their_mean_size": 36.5}, "B2GP-PLYP-D3(BJ) against ωB97M-V": {"on_each_member's_sign": {"agree": 5, "disagree": 0, "too_close_to_tell": 2}, "on_each_pair's_order": {"agree": 18, "disagree": 0, "too_close_to_tell": 3}, "mean_difference": 0.0257, "mean_absolute_difference_as_percent_of_the_mean_size": 24.5, "mean_absolute_difference_in_changes_between_members_as_percent_of_their_mean_size": 25.2}, "CCSD(T) against ωB97M-V": {"on_each_member's_sign": {"agree": 5, "disagree": 0, "too_close_to_tell": 1}, "on_each_pair's_order": {"agree": 14, "disagree": 0, "too_close_to_tell": 1}, "mean_difference": 0.075, "mean_absolute_difference_as_percent_of_the_mean_size": 28.0, "mean_absolute_difference_in_changes_between_members_as_percent_of_their_mean_size": 16.1}}}, {"quantity": "the peak of the total cross section for ionisation by electrons, in Å²", "methods_and_checks": ["The binary-encounter-Bethe (BEB) model, on PySCF's Hartree–Fock orbitals with its threshold moved to DFT's ionisation energy, or on G₀W₀'s levels from ωB97X-D3(BJ). Both have core potentials beyond Ne. On 1 measured peak cross section of a transition metal's compound, BEB on Hartree–Fock's levels is off by 0.30 Å² (2.0%), but that is too few to judge."], "members": [{"member": "TiCp2 (X = Cp)", "BEB on Hartree–Fock's levels": 25.7, "BEB on G₀W₀'s levels": 29.2}, {"member": "TiCpH (X = H)", "BEB on Hartree–Fock's levels": 14.9, "BEB on G₀W₀'s levels": 16.6}, {"member": "TiCpMe (X = Me)", "BEB on Hartree–Fock's levels": 18.0, "BEB on G₀W₀'s levels": 20.2}, {"member": "TiCpF (X = F)", "BEB on Hartree–Fock's levels": 14.7, "BEB on G₀W₀'s levels": 16.8}, {"member": "TiCpCl (X = Cl)", "BEB on Hartree–Fock's levels": 17.3, "BEB on G₀W₀'s levels": 19.4}, {"member": "TiCpBr (X = Br)", "BEB on Hartree–Fock's levels": 18.2, "BEB on G₀W₀'s levels": 20.3}, {"member": "TiCp(NH2) (X = NH2, amido)", "BEB on Hartree–Fock's levels": 17.5, "BEB on G₀W₀'s levels": 19.8}, {"member": "TiCp(NMe2) (X = NMe2, dimethylamido)", "BEB on Hartree–Fock's levels": 22.8, "BEB on G₀W₀'s levels": 26.1}, {"member": "TiCp(OH) (X = OH, hydroxo)", "BEB on Hartree–Fock's levels": 16.3, "BEB on G₀W₀'s levels": 18.7}, {"member": "TiCp(OMe) (X = OMe, methoxo)", "BEB on Hartree–Fock's levels": 19.0, "BEB on G₀W₀'s levels": 21.7}], "agreement": {"BEB on G₀W₀'s levels against BEB on Hartree–Fock's levels": {"on_each_member's_sign": {"agree": 10, "disagree": 0}, "on_each_pair's_order": {"agree": 44, "disagree": 1}, "mean_difference": 2.44, "mean_absolute_difference_as_percent_of_the_mean_size": 13.2, "mean_absolute_difference_in_changes_between_members_as_percent_of_their_mean_size": 16.7}}}, {"quantity": "the mean static electronic polarisability, in Å³", "methods_and_checks": ["ωB97M-V without its VV10 term, in PySCF, with all electrons in x2c-TZVPPall and diffuse functions. The polarisability is the electronic part alone, from the dipole in small static fields. The check that follows covers only the members that are marked as within it. On 16 measured polarisabilities (of hydrides, halides, three metallocenes and OsO4), ωB97M-V is off by a mean of 0.31 Å³ (3.6%), which passes the limit of 6% that was set beforehand, as do its trends."], "members": [{"member": "TiCp2 (X = Cp)", "ωB97M-V": 19.5}, {"member": "TiCpH (X = H)", "ωB97M-V": 14.3}, {"member": "TiCpMe (X = Me)", "ωB97M-V": 15.7}, {"member": "TiCpF (X = F)", "ωB97M-V": 12.9}, {"member": "TiCpCl (X = Cl)", "ωB97M-V": 14.6}, {"member": "TiCpBr (X = Br)", "ωB97M-V": 15.8}, {"member": "TiCp(NH2) (X = NH2, amido)", "ωB97M-V": 15.2}, {"member": "TiCp(NMe2) (X = NMe2, dimethylamido)", "ωB97M-V": 18.8}, {"member": "TiCp(OH) (X = OH, hydroxo)", "ωB97M-V": 13.7}, {"member": "TiCp(OMe) (X = OMe, methoxo)", "ωB97M-V": 16.1}]}]}